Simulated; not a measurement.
{"formula": "C2H4NaO6P", "space_group": "P2/c", "property": "band gap", "method": {"name": "HSE06, without phonons or spin–orbit coupling, but for the values that name the coupling", "program": "dft"}, "notes": ["HSE06's band edges were sought on its k-mesh, at points where the ground state's bands lie at or near their edges, and where its own levels pointed to a narrower gap. So a place that symmetry doesn't fix is usually taken from those bands, and is only rough.", "Coordinates of k are in the reciprocal axes of the conventional cell."], "values": {"band_gap_eV": 6.96, "gap_type": "indirect", "valence_top_at": "zone-boundary point k = (0.5, 0, 0)", "conduction_bottom_at": "zone-boundary point k = (0, 0.5, 0)", "least_direct_gap_eV": 7.04, "least_direct_gap_at": "near k = (0.32, 0.5, −0.16)", "band_gap_with_spin_orbit_eV": 6.96}, "structure": {"cell": {"a": 9.744, "b": 5.246, "c": 14.441, "beta": 130.31}, "sites": [["Na", "2a", 0, 0, 0], ["Na", "2f", 0.5, 0.3064, 0.25], ["H", "4g", 0.1062, 0.4783, 0.4555], ["H", "4g", 0.2436, 0.0966, 0.747], ["H", "4g", 0.2545, 0.3071, 0.8478], ["H", "4g", 0.4366, 0.2036, 0.4293], ["C", "4g", 0.1464, 0.4753, 0.68], ["C", "4g", 0.2746, 0.2916, 0.7815], ["P", "4g", 0.3817, 0.1853, 0.5558], ["O", "4g", 0.0187, 0.3844, 0.8927], ["O", "4g", 0.1896, 0.3168, 0.1677], ["O", "4g", 0.222, 0.2675, 0.5427], ["O", "4g", 0.348, 0.2687, 0.4388], ["O", "4g", 0.4343, 0.0906, 0.0866], ["O", "4g", 0.4537, 0.3571, 0.8347]], "relaxed_in": "r²SCAN+rVV10", "starting_structure": "a measured one from the Crystallography Open Database"}, "ground_state": {"method": "r²SCAN+rVV10", "program": "dft", "energy_above_hull_meV_per_atom": 97, "band_gap_eV": 5.63, "magnetic_order": "none"}, "notes_on_the_results": {"notes": ["Spin–orbit coupling doesn't change the gap in r²SCAN on this structure, and so is taken not to change HSE06's."], "on_the_method": {"known_error": "In our tests on 19 crystals other than halides to which it gave over 6 eV, HSE06 missed the measured gap, mostly an edge of absorption, by 0.65 eV on average, and was usually too narrow."}}, "run_times": {"this_property": ["HSE06 single point with band energies (56 atoms, 12 k-points, bands at 8 k-points): 35 s on 16 vCPUs (AMD EPYC).", "r²SCAN single point, 2 runs (56 atoms): 9 s (16 k-points) and 16 s (72 k-points) on 16 vCPUs (AMD EPYC).", "r²SCAN single point with band energies, 3 runs (56 atoms, 16 k-points): from 11 s (bands at 11 k-points) to 21 s (bands at 56 k-points) on 16 vCPUs (AMD EPYC), summing to 47 s.", "r²SCAN+SOC single point with band energies (56 atoms, 16 k-points, with a search for the band edges over many further k-points): 38 s on 16 vCPUs (AMD EPYC).", "Together these used 39 vCPU-minutes.", "Of these, the runs added for a study of the band edges with spin–orbit coupling (methods run: r²SCAN, r²SCAN+SOC) used 29 vCPU-minutes.", "A calculation may also rest on runs that weren't added for it."]}}